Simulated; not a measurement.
{"formula": "WMnPt6", "space_group": "P4/mmm", "property": "magnetic moments under pressure", "method": {"name": "r²SCAN, from cells of slightly less and more volume with the shape and atoms relaxed, at 0 K", "program": "dft", "known_error": "In our tests of r²SCAN on three strongly magnetic metals, the net moment's fall with pressure was within 12% of the measured one in two of them, but three times too small in YFe₂, and in 29 crystals whose d ln m/d ln V was 1 or more, another meta-GGA found no magnetic order in half, and typically differed by a factor of two in the rest."}, "notes": ["The values leave out spin–orbit coupling.", "The remaining notes are on the crystal's structure and ground state.", "r²SCAN can give a metal moments that are too large, or that the real one lacks, and can choose the wrong order."], "structure": {"cell": {"a": 3.936, "c": 7.84}, "sites": [["W", "1a", 0, 0, 0], ["Mn", "1b", 0, 0, 0.5], ["Pt", "1c", 0.5, 0.5, 0], ["Pt", "1d", 0.5, 0.5, 0.5], ["Pt", "4i", 0, 0.5, 0.2433]], "relaxed_in": "r²SCAN", "starting_structure": "a calculated one, made by putting other elements into a structure from the Materials Project or the Crystallography Open Database and relaxing it with the learned potential PET-OMat"}, "values": {"log_moment_slope_with_log_volume": 0.31, "hydrostatic_bulk_modulus_GPa": 253}, "ground_state": {"method": "r²SCAN", "program": "dft", "energy_above_hull_meV_per_atom": 11, "magnetic_order": "antiferromagnetic"}, "notes_on_the_results": {"notes": ["With 2% less and more volume (steps of 0.02 in ln V), and the shape and atoms relaxed, in the same magnetic order, the pressure changes by +5.33 and −4.78 GPa, which is a bulk modulus of 253 GPa. Each 1% of volume changes a by 0.32% and c by 0.36%.", "The integral of the spin density's size, which is 0.59 μB per atom, changes by −0.64% when squeezed and by +0.61% when stretched, so d ln m/d ln V is 0.31."]}, "run_times": {"this_property": ["r²SCAN relaxation in a fixed cell, 6 runs (16 atoms, 400 k-points, spin-polarised): from 46 s (1 step) to 75 s (3 steps) on 16 vCPUs (AMD EPYC), summing to 6.0 min."]}}